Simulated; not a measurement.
{"material": "amorphous Si₆₅Al₁₈B₁₇ oxynitride with 64% N", "nominal_atomic_percent": {"Al": 7.55, "B": 7.14, "N": 37.14, "O": 20.89, "Si": 27.28}, "how_its_cells_were_made": "The learned potential PET-MAD-S 1.6 cooled 6 melts of about 100 atoms (starting temperature 4100 to 4300 K) at 110 to 120 K/ps, with its pressure corrected to DFT's, to 45% of their starting temperature, and then to 300 K in a few ps. VASP, in r²SCAN+rVV10 without spin, then relaxed each glass's atoms and volume at 0 K. Springs kept the hot anions from pairing. So fast a quench leaves more disorder than a real glass has, and the composition may really crystallise or unmix.", "caution": "Some of these results are doubtful; see the notes after them.", "cell": "Number 3 of 6. One cell's values scatter about the glass's.", "atoms_in_the_cell": {"Al": 8, "B": 7, "N": 37, "O": 21, "Si": 27}, "structure": {"method": "A learned potential's quench, last relaxed in r²SCAN+rVV10 by our DFT code.", "cubic_cell_side_angstrom": 10.293, "positions_angstrom": {"Al": [[1.06, 7.68, 5.32], [7.39, 2.42, 4.43], [6.91, 0.31, 10.01], [8.81, 10.13, 5.14], [1.41, 0.51, 4.73], [6.36, 9.73, 5.93], [5.98, 3.26, 9.04], [6.18, 4.81, 3.16]], "B": [[8.22, 3.84, 2.31], [7.65, 8.49, 3.3], [0.21, 2.89, 3.02], [3.17, 3.45, 5.88], [4.37, 0.44, 4.32], [1.47, 6.74, 2.13], [5.8, 6.68, 5.13]], "N": [[0.32, 4.23, 9.27], [6.73, 4.9, 9.64], [6.61, 9.07, 2.53], [0.77, 9.56, 9.03], [2.08, 2.05, 9.05], [9.4, 2.96, 2.13], [1.36, 0.59, 6.6], [8.36, 9.54, 9.61], [5.26, 6.33, 3.86], [9.01, 9.53, 6.93], [3.0, 4.42, 5.04], [7.96, 5.24, 2.32], [1.39, 8.24, 2.0], [3.07, 0.6, 3.92], [4.06, 8.26, 2.11], [7.33, 1.12, 1.26], [2.87, 0.6, 1.18], [1.15, 8.13, 7.05], [1.61, 6.71, 9.34], [3.88, 0.53, 8.5], [8.48, 3.93, 5.14], [2.62, 4.55, 0.24], [6.54, 3.47, 7.27], [0.2, 9.38, 4.37], [8.87, 7.9, 2.64], [3.08, 3.19, 2.49], [5.45, 9.49, 10.25], [7.34, 1.12, 5.9], [2.91, 7.8, 4.83], [8.25, 0.88, 3.57], [6.31, 9.48, 7.74], [2.52, 6.04, 2.82], [3.66, 8.33, 7.74], [9.97, 0.01, 1.48], [0.95, 1.73, 3.32], [4.59, 2.64, 10.28], [0.36, 6.0, 1.54]], "O": [[6.72, 5.98, 5.86], [0.64, 4.1, 3.74], [7.06, 3.2, 2.72], [5.06, 4.84, 1.52], [9.05, 2.43, 7.76], [0.07, 6.25, 4.98], [6.35, 7.08, 0.95], [6.86, 1.66, 8.86], [4.46, 6.34, 9.66], [4.62, 10.02, 5.51], [5.43, 7.85, 5.78], [2.91, 8.69, 10.02], [5.48, 0.98, 3.63], [6.01, 3.77, 4.71], [0.44, 4.07, 6.51], [9.04, 6.28, 10.15], [7.61, 7.31, 8.3], [2.87, 4.62, 8.11], [3.36, 2.39, 6.58], [7.6, 8.83, 4.68], [8.71, 5.12, 7.76]], "Si": [[3.85, 3.74, 1.07], [7.91, 5.89, 8.92], [10.28, 9.0, 2.68], [6.97, 4.39, 5.91], [7.89, 8.91, 8.08], [7.48, 2.04, 7.34], [0.41, 5.76, 10.11], [5.57, 8.49, 1.31], [3.45, 1.35, 9.95], [4.81, 9.37, 8.62], [0.36, 9.59, 7.33], [2.39, 4.46, 3.52], [5.69, 5.8, 0.28], [3.01, 5.74, 9.33], [2.02, 8.25, 8.6], [2.53, 1.54, 2.62], [2.78, 9.09, 1.28], [9.88, 9.79, 10.15], [3.89, 8.39, 6.05], [9.01, 6.42, 1.8], [10.01, 4.69, 5.16], [2.59, 1.27, 7.58], [8.88, 1.28, 1.99], [9.77, 3.88, 7.82], [3.76, 7.14, 3.44], [1.94, 3.68, 9.19], [6.75, 0.46, 2.71]]}}, "density": {"method": "The volume that VASP's r²SCAN+rVV10 gave after the learned potential's quench.", "known_error": "It was 4% from the measured density (root mean square) in 45 oxide glasses and dense films.", "g_per_cm3": 2.9}, "thermal_conductivity": {"method": "Calculated by the harmonic theory of Allen and Feldman, in r²SCAN+rVV10 without spin, by our plane-wave PAW DFT code. That relaxed the cell's atoms again at its volume, to 0.003 eV/Å, and found its force constants by perturbation theory, at 500 eV and Γ. They were interpolated to 4×4×4 wavevectors, with the long-ranged forces of the Born charges. A mode's diffusivity sums its couplings to the others by the heat flux, and we gave that sum's delta function a Gaussian's standard deviation of 1.8 meV, which is four spacings of the lower half of the modes. The modes have Bose–Einstein statistics, and the structure is frozen at every temperature. Anharmonicity, the long free paths of sound waves, any electrons' heat and a film's interfaces are left out.", "known_error": "It usually reads low, and it failed its check on films. For about 55 bulk oxide glasses at room temperature, it gave a median 0.8 of the measured value, and 0.65 to 1.1 for eight in ten. About a quarter of those were measured as diffusivities, which we multiplied by our own heat capacities. For 19 oxide and nitride films the median was 0.8 too, but that range was 0.5 to 1.6, and it predicted the changes between one laboratory's films no better than assuming none. In–Zn and In–Ga–Zn oxides read 0.45 to 0.75, and no oxide of Hf or Zr could be checked. Other temperatures are nearly unchecked, and the cold values can be much lower still, as Si₃N₄'s was at 100 K.", "cautions": ["Some of these results are doubtful; see the notes after them."], "at_300_k_w_per_m_k": 1.24, "along_x_y_and_z_at_300_k_w_per_m_k": [1.23, 1.22, 1.28], "by_temperature_w_per_m_k": {"100 K": 0.463, "150 K": 0.741, "200 K": 0.957, "250 K": 1.12, "300 K": 1.24, "400 K": 1.4, "500 K": 1.5, "600 K": 1.57}, "notes_on_the_results": {"cautions": ["In this cell, halving or doubling the Gaussian changes the value at 100 K by 16%."]}}, "dielectric_response": {"method": "Perturbation theory in r²SCAN+rVV10 by our DFT code, on a shifted 2×2×2 mesh, with the ions' part from the harmonic modes at Γ. One soft mode can dominate that part in a cell.", "known_error": "These weren't themselves checked against measurements. In 356 oxide cells both constants were a median 2% above those of a method in VASP, whose static constant erred by about 25% against measured oxides. That one was 1.6 to 1.8 times too high for five of nine films with much La or Zr, and only 0.4 to 0.6 of the four highest measured constants, those of Nb₂O₅, SrTa₂O₆, LaLuO₃ and a bismuth borate.", "electronic_dielectric_constant": 3.55, "static_dielectric_constant": 7.36, "mean_born_charges_e": {"Al": 2.87, "B": 2.18, "N": -2.29, "O": -1.95, "Si": 3.24}}, "notes_on_the_results": {"caution": ["In this cell, as last relaxed in r²SCAN+rVV10 by our DFT code, boron has only two neighbours within 2 Å at 1 of 7 sites. The learned potential's fast quench often leaves such atoms, which a real glass needn't have. In r²SCAN+rVV10, cells with them typically have a harmonic mode at 1,800 to 2,100 cm⁻¹, which cells without them lack."]}, "run_times": ["r²SCAN+rVV10 relaxation, perturbation theory with a field and Allen–Feldman sums in our DFT code (100 atoms): 357 s on 16 vCPUs (AMD EPYC)."]}